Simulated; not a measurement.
{"formula": "Ac2CdMnO6", "space_group": "C2/m", "property": "effective masses", "method": {"name": "r²SCAN+U without spin–orbit coupling or phonons, as the bare bands' conductivity masses, averaged over each edge's carriers at 300 K", "program": "The DFT code and BoltzTraP2 26.3.1", "known_error": "We have no test on magnets, whose masses depend strongly on the functional and the U."}, "notes": ["A carrier's mass is the harmonic mean over directions.", "The distance to the next band is the least at one k-point, among the states within 0.1 eV of the edge.", "The masses are averaged over magnetic domains.", "Spin–orbit coupling on its heavy atoms can change the masses markedly.", "The moments are held in their order, which a real crystal may have lost at 300 K. Another order, even of nearly the same energy, can halve or double a heavy mass.", "These masses can depend strongly on the U, and with the same U two codes differed by a quarter in one of our tests. Real carriers in such a crystal may hop as small polarons, which are left out.", "The remaining notes are on the crystal's structure and ground state.", "In our tests on oxides, the gap in r²SCAN with a U missed measured ones by 0.5 eV on average, and was about as often too wide as too narrow.", "r²SCAN+U can choose the wrong magnetic order, or give one to a crystal that really has none."], "structure": {"cell": {"a": 9.891, "b": 5.69, "c": 5.835, "beta": 124.79}, "sites": [["Cd", "2a", 0, 0, 0], ["Mn", "2d", 0, 0.5, 0.5], ["Ac", "4i", 0.2475, 0, 0.7395], ["O", "4i", 0.2721, 0, 0.1909], ["O", "8j", 0.0469, 0.265, 0.3207]], "relaxed_in": "r²SCAN+U (U = 1.7 eV on Mn)", "starting_structure": "a calculated one from the Alexandria database"}, "values": {"electron_mass_mₑ": 1.0, "electron_masses_by_direction_mₑ": {"at 5° from a": 0.94, "at 5° from the normal to the ab plane": 1.1, "along b": 1.1}, "electron_density_of_states_mass_mₑ": 1.0, "effective_density_of_conduction_states_at_300_K_per_cm3": 2.5e+19, "distance_to_the_next_conduction_band_of_its_spin_eV": 0.66, "hole_mass_mₑ": 2.0, "hole_masses_by_direction_mₑ": {"at 18° from c": 1.8, "at 18° from the normal to the bc plane": 2.0, "along b": 2.4}, "hole_density_of_states_mass_mₑ": 4.7, "effective_density_of_valence_states_at_300_K_per_cm3": 2.6e+20, "distance_to_the_next_valence_band_of_its_spin_eV": 0.0}, "ground_state": {"method": "r²SCAN+U", "program": "dft", "energy_above_hull_meV_per_atom": 0, "magnetic_order": "antiferromagnetic"}, "notes_on_the_results": {"notes": ["The magnetic cell is twice as large as the crystal's primitive cell. That folds the bands, so the next band can be the same one, brought from another wavevector."]}, "run_times": {"this_property": ["r²SCAN+U single point with band energies, 6 runs (20 atoms, 168 k-points, spin-polarised): from 60 s (bands at 1 k-point) to 3.1 min (bands at 320 k-points) on 16 vCPUs (AMD EPYC), summing to 12 min.", "BoltzTraP2, band interpolation and Boltzmann transport (20 atoms, 12 bands, 654 irreducible k-points): 12 s on 4 vCPUs (Intel Xeon).", "Together these used 3.1 vCPU-hours."]}}